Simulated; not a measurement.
{"formula": "La6Fe9Al5", "space_group": "I4/mcm", "property": "orbital make-up of the electronic states", "method": {"name": "r²SCAN, with Löwdin's projections of the states", "program": "our DFT code", "known_error": "In our tests on 61 crystals, our DFT code and VASP agreed within 0.05 eV on a centre and 1 point on a share nine times in ten, but another choice of orbitals often changes a share by 10 to 60% of itself, and typically moves a centre by 0.1 eV, or by 0.3 for an early metal's d and 0.7 for a metal's p."}, "notes": ["Our DFT code projects the states on free atoms' orbitals, made orthogonal by Löwdin's method, and our own script averages over energy, so counts and shares are approximate.", "A shell's centre is the mean energy of the middle 80% of its filled states, over all its element's atoms, and its marks are the means around their 10% and 90% points. Its count includes its share of the bonds, so a formally empty shell has one too.", "Energies are from the Fermi level, and states are counted down to −12 eV, or −17 for La 5d and Al 3p. A shell may have gaps between its marks, so its centre is a mean and needn't be a level. Weight in a distant band can pull a mark far out, and the centre too.", "Densities of states are of both spins, and are converged to about 5%, except beside narrow peaks and in dips. Those at the Fermi level are averaged over about 0.1 eV, so beside a steep edge they take in its tail.", "The rest of the states lies in shells that aren't named, such as most elements' outer s, or in no orbital, as between the atoms. Most metals' empty p shells aren't projected on, so their neighbours' counts and shares take in part of that weight.", "The d shell of La is wide enough to take in part of the neighbours' states, so its weight in the filled states and at the Fermi level can be too high.", "The f shell of La is empty in the free atom, so its count is mixed in from other states, and its weight in the filled states and at the Fermi level depends much on the projection.", "The remaining notes are on the crystal's structure and ground state.", "r²SCAN puts the magnetic metals Cr, Fe and Co too low in energy beside many of their compounds, so one that has been made can seem unstable, most of all where that element is among its competing phases.", "r²SCAN can give a metal moments that are too large, or that the real one lacks, and can choose the wrong order."], "caution": "The crystal's structure or ground state is in some doubt; see the notes after the results.", "structure": {"cell": {"a": 8.248, "c": 24.347}, "sites": [["La", "8f", 0, 0, 0.108], ["La", "16l", 0.1683, 0.6683, 0.191], ["Fe", "4d", 0, 0.5, 0], ["Fe", "16k", 0.0703, 0.2106, 0], ["Fe", "16l", 0.1765, 0.6765, 0.0546], ["Al", "4a", 0, 0, 0.25], ["Al", "16l", 0.1173, 0.6173, 0.4083]], "relaxed_in": "r²SCAN", "starting_structure": "a calculated one from the Materials Project"}, "values": {"filled_shells": {"La 5d": {"electrons_per_atom": 2.3, "centre_eV": -1.5, "lower_mark_eV": -4.4, "upper_mark_eV": -0.3}, "La 4f": {"electrons_per_atom": 0.1, "centre_eV": -1.04, "lower_mark_eV": -3.3, "upper_mark_eV": -0.1}, "Fe 3d": {"electrons_per_atom": 6.7, "centre_eV": -2.66, "lower_mark_eV": -4.5, "upper_mark_eV": -0.9}, "Al 3p": {"electrons_per_atom": 2.4, "centre_eV": -2.3, "lower_mark_eV": -5.6, "upper_mark_eV": -0.5}}, "states_at_the_fermi_level_per_eV_per_atom": 0.87, "mean_states_per_eV_per_atom_in_ranges_from_the_fermi_level": {"−1.5 to 0 eV": 0.98, "−0.3 to 0 eV": 0.75, "0 to 0.3 eV": 0.98, "0 to 1.5 eV": 1.01}, "shares_at_the_fermi_level_percent": {"Fe 3d": 40, "La 5d": 33, "Al 3p": 11, "La 4f": 4, "the rest": 12}, "states_at_the_fermi_level_per_eV_per_atom_of_its_element": {"La 5d": 0.96, "La 4f": 0.11, "Fe 3d": 0.77, "Al 3p": 0.38}}, "ground_state": {"method": "r²SCAN", "program": "our DFT code", "energy_above_hull_meV_per_atom": 35, "magnetic_order": "ferromagnetic", "kind_of_order_is_decided_in_this_method": false}, "notes_on_the_results": {"notes": ["Within 1.5 eV of the Fermi level the density of states, per eV and atom and averaged over about 0.1 eV, is highest (1.46) at −1.35 eV. Within 1.5 eV of the Fermi level it is lowest (0.71) at −0.20 eV.", "The remaining notes are on the crystal's structure and ground state.", "The magnetic order is undecided, since the lowest states are too close to rank with confidence."]}, "run_times": {"this_property": ["Our DFT code, r²SCAN single point with density of states (40 atoms, 5×5×5 k-mesh, 9×9×9 k-mesh for the density of states, spin-polarised): 8.1 min on 16 vCPUs (Intel Xeon)."]}}